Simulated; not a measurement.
{"formula": "Sc4AgAuGa2", "space_group": "R-3m", "property": "Bader charges", "method": {"name": "r²SCAN, with Bader's analysis of the density", "program": "our DFT code", "known_error": "In our tests on over 100 crystals, our DFT code's and VASP's mean charges of an element differed by 0.01 e in the median, and by about 0.3 e at most, in perchlorates, where our DFT code's match a calculation with all the electrons."}, "notes": ["A Bader charge is not an oxidation state: in a salt it's usually smaller, and in an alloy it also counts how the atoms share the space.", "Our own script averages the atoms' charges, and gives any maximum of the density on a bond between two like atoms of a non-metal or metalloid to those atoms.", "Electrons between the atoms, as in an electride, count as an atom's unless the density has a maximum there.", "The values leave out spin–orbit coupling."], "structure": {"cell": {"a": 4.782, "c": 23.433}, "sites": [["Sc", "6c", 0, 0, 0.1266], ["Sc", "6c", 0, 0, 0.3769], ["Ag", "3a", 0, 0, 0], ["Au", "3b", 0, 0, 0.5], ["Ga", "6c", 0, 0, 0.2535]], "relaxed_in": "r²SCAN", "starting_structure": "a calculated one from the Alexandria database"}, "values": {"mean_charges_e": {"Sc": 1.53, "Ag": -1.31, "Au": -1.93, "Ga": -1.44}, "mean_basin_volumes_Å3": {"Sc": 11.8, "Ag": 25.8, "Au": 29.7, "Ga": 26.0}}, "ground_state": {"method": "r²SCAN", "program": "our DFT code", "energy_above_hull_meV_per_atom": 16, "magnetic_order": "none"}, "run_times": {"this_property": ["Our DFT code, r²SCAN single point with Bader charges (8 atoms, 784 k-points): 24 s on 4 vCPUs (AMD EPYC)."]}}